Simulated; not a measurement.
{"fragment": "SiHCH3", "formula": "SiCH4", "face": "Mo₃Si(110)", "about": "Part of a network of reactions for the thermal atomic layer deposition of Mo3Si on itself. The slab was cut from the crystal at rev-vdW-DF2's lattice (a = 4.891 Å), and is 6.7 Å thick, with its lowest 44% of atoms held and Si outermost. In rev-vdW-DF2 it had the lowest surface energy of 15 endings of 5 low-index faces that aren't polar, each in its smallest cell, at chemical potentials midway between those of the film's equilibria with its two neighbouring solids. In rev-vdW-DF2's tests of this slab with Cl, CO and an adatom, a finer k-mesh than the energies' moved an energy of adsorption by up to 0.008 eV (0.5%), a wider cell (where the site was the same) by 0.005 eV (0.3%), and more held layers by 0.05 eV (3.1%), where the percentages are of those energies' mean size.", "method": "Plane-wave PAW DFT. rev-vdW-DF2 made the structures and vibrations, from starts that learned potentials proposed, and r²SCAN+rVV10, optB88-vdW and RPBE are single points on those structures. optB88-vdW is close kin to rev-vdW-DF2, so their agreement shows little, and RPBE has no dispersion, so it binds large fragments too weakly. A star marks what is adsorbed. Each fragment is alone in its cell on a clean face, where a film that grows is crowded and rough. Energies are electronic, with no zero-point energy unless they say so. The slab is Mo48Si24, with its lowest 32 atoms held, in a cell of 1.35 nm² by 22.5 Å, with a dipole correction. Its k-mesh is 2×2 shifted for structures and 3×3 shifted for energies, which are extrapolated from a Gaussian smearing of 0.2 eV. Each energy had a search for lower electronic states. rev-vdW-DF2's also tested for a magnet, and the other methods have spin only where it found one. Free molecules and solids were relaxed in rev-vdW-DF2 too, in cells and meshes of their own, and each method has one cutoff for them and the slab. Atoms count as bonded within 1.22 times the sum of their covalent radii plus 0.1 Å, and hollows of different stacking aren't told apart. Wavenumbers are with the slab held still, so by the reduced mass the stretch of a bond to one of its atoms is too low, by up to about half where that atom is much the lighter.", "search": "The learned potential PET-MAD relaxed 40 starts, which were made by docking it at random sites. It then tried 16 changes to the lowest. Another learned potential relaxed 96 more starts. DFT relaxed 3 of the proposed structures.", "known_errors": ["Against 9 binding energies of H, O and small molecules on Ru, Rh and Ir, derived from measurements, the mean absolute error was 0.33 eV (29% of the mean size) in rev-vdW-DF2, 0.49 (43%) in r²SCAN+rVV10, 0.33 (29%) in optB88-vdW and 0.29 (25%) in RPBE. In rev-vdW-DF2, all of them were too strong. RPBE's error is mostly that of NH₃ and two alkanes, which it binds too weakly or not at all. In rev-vdW-DF2, 7 differences between them of over 0.2 eV (0.61 on average) were 25% off, and 100% had the right sign. So rev-vdW-DF2 missed our pass mark (0.2 eV and 25%, with differences under 50% off and 85% right in sign). Trends between faces are barely tested. No measured case had a halogen, a precursor or a large ligand, or was on Mo or a compound.", "A random 75 early fragments were searched again, about three times as hard and from another seed. In rev-vdW-DF2 that found a state over 0.1 eV lower (3% of a mean formation energy) in 6 of them, by at most 0.8 eV. The larger ones among them had had about 50 to 65 starts on PET-MAD, where later ones have 112."], "first_starts_that_became_something_else_on_PET-MAD": {"SiCH3* + H*": 14}, "formation_energy_eV": {"reaction": "CH4(g) + SiH4(g) → SiHCH3* + 2 H2(g)", "rev-vdW-DF2": -0.87, "r²SCAN+rVV10": -0.9, "optB88-vdW": -0.74, "RPBE": -0.32, "range": "0.58 eV, 82% of their mean size (0.16 eV without RPBE)", "signs": "agree"}, "in_rev-vdW-DF2": {"bonded": "Si to 2 Mo and 2 Si; H to 1 Mo", "bonds_to_the_slab_Å": {"Si5–Si(s)": [2.38, 2.82], "Si5–Mo(s)": [2.46, 2.61], "H6–Mo(s)": [1.82]}, "own_bonds_Å": {"C1–H2": 1.1, "C1–H3": 1.1, "C1–H4": 1.1, "C1–Si5": 1.88, "Si5–H6": 1.72}, "bader_charge_e": -0.11, "bader_charges_e": {"C1": -0.71, "H2": 0.04, "H3": 0.03, "H4": 0.04, "Si5": 1.03, "H6": -0.53}, "work_function_eV": {"clean": 4.7, "with_it": 4.33}, "d_band_centre_of_the_bonded_atoms_when_clean_eV": -0.28, "largest_move_of_a_slab_atom_Å": 0.14, "wavenumbers_cm-1": "78 95 125 171 223 279 604 704 742 761 1098 1221 1396 1399 1542 2948 3027 3041", "structure_Å": "C1 0.00 0.00 3.32; H2 0.37 0.97 3.69; H3 -1.00 -0.18 3.75; H4 0.67 -0.80 3.66; Si5 -0.10 -0.02 1.45; H6 -0.95 1.47 1.35; Mo(s) -0.06 -1.49 -0.53; Mo(s) -0.84 1.59 -0.47; Si(s) -2.44 -0.60 -0.01; Si(s) 1.64 0.74 0.02"}, "doubts": ["Some of these results are doubtful; see the notes after them."], "notes_on_the_results": {"doubts": ["In DFT 1 of its 3 starts didn't stay whole, and the lowest of those became SiCH3* + H*, so this minimum may be a high and short-lived one, whose energy is no guide to how strongly the face binds it."]}, "run_times": ["a search for a fragment's poses with the learned potential PET-MAD (78 atoms): 313 s on 16 vCPUs (AMD EPYC).", "relaxations with a learned potential, and not DFT (78 atoms): 16 s on one shared H100.", "rev-vdW-DF2 relaxation of a slab, 4 runs (72 to 78 atoms): 31 to 345 s each on 16 vCPUs (AMD EPYC, Intel Xeon).", "rev-vdW-DF2 single point on a slab, with a search for lower electronic states, 3 runs (72 to 78 atoms): 19 to 377 s each on 16 vCPUs (AMD EPYC).", "r²SCAN+rVV10 single point on a slab, with a search for lower electronic states, 2 runs (72 to 78 atoms): 95 to 217 s each on 16 vCPUs (AMD EPYC).", "optB88-vdW single point on a slab, with a search for lower electronic states, 2 runs (72 to 78 atoms): 30 to 94 s each on 16 vCPUs (AMD EPYC).", "RPBE single point on a slab, with a search for lower electronic states, 2 runs (72 to 78 atoms): 39 to 56 s each on 16 vCPUs (AMD EPYC).", "rev-vdW-DF2 force constants of an adsorbate by finite differences in the DFT code (78 atoms): 775 s on 16 vCPUs (AMD EPYC)."]}